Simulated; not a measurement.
{"formula": "SrLa2WO7", "space_group": "P2_1/c", "property": "Bader charges", "method": {"name": "r²SCAN, with Bader's analysis of the density", "program": "our DFT code", "known_error": "In our tests on over 100 crystals, our DFT code's and VASP's mean charges of an element differed by 0.01 e in the median, and by about 0.3 e at most, in perchlorates, where our DFT code's match a calculation with all the electrons."}, "notes": ["Sites are numbered by element in the order of the structure's list, and are given only where an element's atoms differ by 0.05 e or more.", "A Bader charge is not an oxidation state: in a salt it's usually smaller, and in an alloy it also counts how the atoms share the space.", "Our own script averages the atoms' charges, and gives any maximum of the density on a bond between two like atoms of a non-metal or metalloid to those atoms.", "The values leave out spin–orbit coupling.", "The remaining notes are on the crystal's structure and ground state.", "In a wide-gap oxide of Ti, V, Nb, Ta, Mo or W, the gap in r²SCAN is typically 0 to 15% below the measured edge of absorption, by our tests."], "structure": {"cell": {"a": 8.849, "b": 5.786, "c": 12.675, "beta": 105.13}, "sites": [["Sr", "4e", 0.011, 0.0142, 0.365], ["La", "4e", 0.2991, 0.515, 0.4173], ["La", "4e", 0.4297, 0.014, 0.6306], ["W", "4e", 0.212, 0.0382, 0.1646], ["O", "4e", 0.0009, 0.5538, 0.3353], ["O", "4e", 0.1809, 0.2441, 0.0359], ["O", "4e", 0.1941, 0.7266, 0.5748], ["O", "4e", 0.2412, 0.1584, 0.7412], ["O", "4e", 0.259, 0.6139, 0.8022], ["O", "4e", 0.4359, 0.0533, 0.178], ["O", "4e", 0.4951, 0.2411, 0.4896]], "relaxed_in": "r²SCAN", "starting_structure": "a calculated one from the Materials Project"}, "values": {"mean_charges_e": {"Sr": 1.64, "La": 2.17, "W": 3.09, "O": -1.3}, "charges_of_unlike_sites_e": {"O1": -1.27, "O2": -1.31, "O3": -1.27, "O4": -1.32, "O5": -1.27, "O6": -1.28, "O7": -1.34}, "mean_basin_volumes_Å3": {"Sr": 16.8, "La": 17.8, "W": 8.7, "O": 13.7}}, "ground_state": {"method": "r²SCAN", "program": "our DFT code", "energy_above_hull_meV_per_atom": 0, "magnetic_order": "none"}, "run_times": {"this_property": ["Our DFT code, r²SCAN single point with Bader charges (44 atoms, 72 k-points): 26 s on 16 vCPUs (AMD EPYC)."]}}